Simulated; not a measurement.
{"formula": "C2H7N4SBr", "space_group": "P-1", "property": "effective masses", "method": {"name": "r²SCAN+rVV10 without spin–orbit coupling or phonons, as the bare bands' conductivity masses, averaged over each edge's carriers at 300 K", "program": "The DFT code and BoltzTraP2 26.3.1"}, "notes": ["A carrier's mass is the harmonic mean over directions.", "The distance to the next band is the least at one k-point, among the states within 0.1 eV of the edge.", "Coordinates of k are in the reciprocal axes of the conventional cell.", "The remaining notes are on the crystal's structure and ground state.", "In a crystal of molecules, the gap in r²SCAN+rVV10 was typically 35 to 45% narrower than by G₀W₀ in our tests."], "caution": "The crystal's structure or ground state is in some doubt; see the notes after the results.", "structure": {"cell": {"a": 4.656, "b": 7.744, "c": 9.314, "alpha": 93.19, "beta": 91.52, "gamma": 103.93}, "sites": [["C", "2i", 0.0501, 0.1399, 0.2369], ["C", "2i", 0.2211, 0.6463, 0.6583], ["H", "2i", 0.058, 0.3871, 0.1754], ["H", "2i", 0.0061, 0.8923, 0.3036], ["H", "2i", 0.1935, 0.9731, 0.6017], ["H", "2i", 0.2293, 0.4473, 0.7929], ["H", "2i", 0.3207, 0.219, 0.0692], ["H", "2i", 0.2824, 0.0001, 0.1175], ["H", "2i", 0.432, 0.4464, 0.6378], ["N", "2i", 0.0642, 0.994, 0.6842], ["N", "2i", 0.023, 0.7001, 0.7482], ["N", "2i", 0.2397, 0.1226, 0.1373], ["N", "2i", 0.3092, 0.5076, 0.703], ["S", "2i", 0.3385, 0.7412, 0.5052], ["Br", "2i", 0.2758, 0.6993, 0.1033]], "relaxed_in": "r²SCAN+rVV10", "starting_structure": "a measured one from the Crystallography Open Database"}, "values": {"electron_mass_mₑ": 6.9, "electron_masses_by_direction_mₑ": {"at 7° from a": 4.2, "at 7° from the normal to the ac plane": 7.7, "at 3° from the normal to the ab plane": 15}, "electron_density_of_states_mass_mₑ": 6.8, "effective_density_of_conduction_states_at_300_K_per_cm3": 4.4e+20, "conduction_bottom_at": "zone-boundary point k = (−0.5, 0.5, 0.5)", "distance_to_the_next_conduction_band_eV": 0.07, "hole_mass_mₑ": 3.6, "hole_masses_by_direction_mₑ": {"at 8° from the normal to the ab plane": 2.0, "at 10° from the normal to the bc plane": 4.7, "at 3° from b": 9.0}, "hole_density_of_states_mass_mₑ": 3.6, "effective_density_of_valence_states_at_300_K_per_cm3": 1.7e+20, "valence_top_at": "zone-boundary point k = (0, 0.5, −0.5)", "distance_to_the_next_valence_band_eV": 0.08}, "ground_state": {"method": "r²SCAN+rVV10", "program": "dft", "energy_above_hull_meV_per_atom": 52, "magnetic_order": "none"}, "notes_on_the_results": {"notes": ["The remaining notes are on the crystal's structure and ground state.", "Its volume ends 6% smaller and its cell's a ends 6% shorter than in the measured structure from which it began. The calculation leaves out thermal and zero-point expansion."], "on_the_method": {"known_error": "We have no test on crystals of molecules or on bands as narrow as its electrons' and holes', whose masses depend strongly on the functional, and whose real carriers often hop as small polarons."}}, "run_times": {"this_property": ["r²SCAN+rVV10 single point with band energies, 5 runs (30 atoms, 30 k-points): from 10 s (bands at 91 k-points) to 22 s (bands at 320 k-points) on 16 vCPUs (AMD EPYC), summing to 71 s.", "BoltzTraP2, band interpolation and Boltzmann transport (30 atoms, 7 bands, 459 irreducible k-points): 9 s on 4 vCPUs (AMD EPYC).", "Together these used 20 vCPU-minutes."]}}